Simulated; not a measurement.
{"formula": "LiMo2O5(AsO4)", "space_group": "Pmmn", "property": "infrared spectrum", "method": {"name": "r²SCAN, from the harmonic vibrations at Γ and the Born charges", "program": "dft", "known_error": "In our tests of r²SCAN on 200 measured infrared and Raman lines of 41 crystals, half of the frequencies were within 1.6% and nine in ten within 7%, soft ones worst, but no intensity was compared with a measurement."}, "notes": ["By symmetry, the optical modes are 12Ag + 6B1g + 10B2g + 11B3g, seen in Raman spectra alone; 11B1u + 10B2u + 9B3u, seen in infrared spectra alone; and 6Au, seen in neither.", "Only a few kinds of bond are examined in naming a mode's motion, so it may also stretch others.", "The lines are at their harmonic, transverse frequencies. Stability away from Γ wasn't calculated. Intensities are areas, averaged over directions and for a mole of the formula as it's written. A relative one has the largest as 100, and is null where symmetry forbids the line. Brackets give the direction of the field that is absorbed. Only the main shares of the kinetic energy are given.", "The remaining notes are on the crystal's structure and ground state.", "In a wide-gap oxide of Ti, V, Nb, Ta, Mo or W, the gap in r²SCAN is typically 0 to 15% below the measured edge of absorption, by our tests."], "caution": "Some of these results are doubtful; see the notes after them.", "structure": {"origin_choice": 2, "cell": {"a": 5.462, "b": 7.585, "c": 8.892}, "sites": [["Li", "2a", 0.25, 0.25, 0.1082], ["Mo", "4e", 0.25, 0.0398, 0.7617], ["As", "2b", 0.25, 0.75, 0.4566], ["O", "2a", 0.25, 0.25, 0.883], ["O", "4e", 0.25, 0.562, 0.5592], ["O", "4f", 0.007, 0.25, 0.6459], ["O", "8g", 0.0055, 0.5683, 0.8348]], "relaxed_in": "r²SCAN", "starting_structure": "a measured one from the Crystallography Open Database"}, "values": {"infrared_active_lines": 30, "strongest_line_cm-1": 619, "its_intensity_km_per_mol": 2076, "total_intensity_km_per_mol": 10486, "highest_polar_longitudinal_frequency_cm-1": 1041, "lines": [{"frequency_cm-1": 7, "symmetry": "Au", "relative_intensity": null, "raman_active": false, "kinetic_energy": "O 89%"}, {"frequency_cm-1": 8, "symmetry": "B1g", "relative_intensity": null, "raman_active": true, "kinetic_energy": "O 70%, Mo 30%"}, {"frequency_cm-1": 23, "symmetry": "B2g", "relative_intensity": null, "raman_active": true, "kinetic_energy": "O 73%, Mo 24%"}, {"frequency_cm-1": 56, "symmetry": "B2u (∥ b)", "relative_intensity": 0, "raman_active": false, "kinetic_energy": "O 72%, Mo 20%"}, {"frequency_cm-1": 63, "symmetry": "B3g", "relative_intensity": null, "raman_active": true, "kinetic_energy": "O 55%, Mo 44%"}, {"frequency_cm-1": 64, "symmetry": "B3u (∥ a)", "relative_intensity": 1, "raman_active": false, "kinetic_energy": "O 81%"}, {"frequency_cm-1": 76, "symmetry": "Au", "relative_intensity": null, "raman_active": false, "kinetic_energy": "O 56%, Mo 44%"}, {"frequency_cm-1": 83, "symmetry": "B3g", "relative_intensity": null, "raman_active": true, "kinetic_energy": "Mo 56%, O 42%"}, {"frequency_cm-1": 84, "symmetry": "B2g", "relative_intensity": null, "raman_active": true, "kinetic_energy": "O 62%, Mo 31%"}, {"frequency_cm-1": 129, "symmetry": "B2u (∥ b)", "relative_intensity": 0, "raman_active": false, "kinetic_energy": "Mo 49%, As 25%, O 24%"}, {"frequency_cm-1": 129, "symmetry": "B2g", "relative_intensity": null, "raman_active": true, "kinetic_energy": "O 60%, As 31%"}, {"frequency_cm-1": 136, "symmetry": "Ag", "relative_intensity": null, "raman_active": true, "kinetic_energy": "Mo 53%, O 46%"}, {"frequency_cm-1": 138, "symmetry": "B3g", "relative_intensity": null, "raman_active": true, "kinetic_energy": "As 50%, O 27%, Mo 23%"}, {"frequency_cm-1": 140, "symmetry": "B3u (∥ a)", "relative_intensity": 0, "raman_active": false, "kinetic_energy": "O 98%"}, {"frequency_cm-1": 142, "symmetry": "B1g", "relative_intensity": null, "raman_active": true, "kinetic_energy": "O 81%, Mo 19%"}, {"frequency_cm-1": 168, "symmetry": "B1g", "relative_intensity": null, "raman_active": true, "kinetic_energy": "O 67%, Mo 33%"}, {"frequency_cm-1": 181, "symmetry": "Au", "relative_intensity": null, "raman_active": false, "kinetic_energy": "O 77%, Mo 23%"}, {"frequency_cm-1": 192, "symmetry": "B3u (∥ a)", "relative_intensity": 3, "raman_active": false, "kinetic_energy": "O 97%"}, {"frequency_cm-1": 197, "symmetry": "B2g", "relative_intensity": null, "raman_active": true, "kinetic_energy": "O 90%"}, {"frequency_cm-1": 209, "symmetry": "Ag", "relative_intensity": null, "raman_active": true, "kinetic_energy": "Mo 53%, As 22%, O 18%"}, {"frequency_cm-1": 224, "symmetry": "B1u (∥ c)", "relative_intensity": 0, "raman_active": false, "kinetic_energy": "O 71%, As 24%"}, {"frequency_cm-1": 238, "symmetry": "B3u (∥ a)", "relative_intensity": 9, "raman_active": false, "kinetic_energy": "O 63%, Mo 23%"}, {"frequency_cm-1": 238, "symmetry": "B2g", "relative_intensity": null, "raman_active": true, "kinetic_energy": "O 79%, As 20%"}, {"frequency_cm-1": 244, "symmetry": "Ag", "relative_intensity": null, "raman_active": true, "kinetic_energy": "O 53%, As 32%"}, {"frequency_cm-1": 250, "symmetry": "B1u (∥ c)", "relative_intensity": 0, "raman_active": false, "kinetic_energy": "Mo 62%, O 38%"}, {"frequency_cm-1": 255, "symmetry": "B1g", "relative_intensity": null, "raman_active": true, "kinetic_energy": "O 100%"}, {"frequency_cm-1": 270, "symmetry": "B2u (∥ b)", "relative_intensity": 38, "raman_active": false, "kinetic_energy": "O 54%, Mo 43%"}, {"frequency_cm-1": 275, "symmetry": "Au", "relative_intensity": null, "raman_active": false, "kinetic_energy": "O 95%"}, {"frequency_cm-1": 278, "symmetry": "B3g", "relative_intensity": null, "raman_active": true, "kinetic_energy": "O 59%, Mo 31%"}, {"frequency_cm-1": 282, "symmetry": "Ag", "relative_intensity": null, "raman_active": true, "kinetic_energy": "O 69%"}, {"frequency_cm-1": 311, "symmetry": "B1u (∥ c)", "relative_intensity": 17, "raman_active": false, "kinetic_energy": "O 78%"}, {"frequency_cm-1": 326, "symmetry": "Ag", "relative_intensity": null, "raman_active": true, "kinetic_energy": "O 58%, Li 27%"}, {"frequency_cm-1": 327, "symmetry": "B2g", "relative_intensity": null, "raman_active": true, "kinetic_energy": "Li 51%, O 49%"}, {"frequency_cm-1": 333, "symmetry": "B2u (∥ b)", "relative_intensity": 24, "raman_active": false, "kinetic_energy": "O 90%"}, {"frequency_cm-1": 335, "symmetry": "B3g", "relative_intensity": null, "raman_active": true, "kinetic_energy": "O 67%, Li 26%"}, {"frequency_cm-1": 342, "symmetry": "B3u (∥ a)", "relative_intensity": 0, "raman_active": false, "kinetic_energy": "O 73%, As 21%"}, {"frequency_cm-1": 342, "symmetry": "B1u (∥ c)", "relative_intensity": 11, "raman_active": false, "kinetic_energy": "Li 45%, O 39%"}, {"frequency_cm-1": 346, "symmetry": "B3u (∥ a)", "relative_intensity": 21, "raman_active": false, "kinetic_energy": "Li 88%"}, {"frequency_cm-1": 357, "symmetry": "B2u (∥ b)", "relative_intensity": 11, "raman_active": false, "kinetic_energy": "Li 87%"}, {"frequency_cm-1": 358, "symmetry": "B1u (∥ c)", "relative_intensity": 2, "raman_active": false, "kinetic_energy": "O 47%, As 26%, Mo 17%"}, {"frequency_cm-1": 361, "symmetry": "B3u (∥ a)", "relative_intensity": 6, "raman_active": false, "kinetic_energy": "O 84%"}, {"frequency_cm-1": 361, "symmetry": "B3g", "relative_intensity": null, "raman_active": true, "kinetic_energy": "Li 62%, O 27%"}, {"frequency_cm-1": 369, "symmetry": "B2g", "relative_intensity": null, "raman_active": true, "kinetic_energy": "O 47%, Li 45%"}, {"frequency_cm-1": 375, "symmetry": "Au", "relative_intensity": null, "raman_active": false, "kinetic_energy": "O 100%"}, {"frequency_cm-1": 378, "symmetry": "B3g", "relative_intensity": null, "raman_active": true, "kinetic_energy": "O 87%"}, {"frequency_cm-1": 379, "symmetry": "Ag", "relative_intensity": null, "raman_active": true, "kinetic_energy": "O 53%, Li 44%"}, {"frequency_cm-1": 387, "symmetry": "B2u (∥ b)", "relative_intensity": 0, "raman_active": false, "kinetic_energy": "O 86%"}, {"frequency_cm-1": 388, "symmetry": "B2g", "relative_intensity": null, "raman_active": true, "kinetic_energy": "O 77%, As 22%"}, {"frequency_cm-1": 401, "symmetry": "Ag", "relative_intensity": null, "raman_active": true, "kinetic_energy": "O 72%"}, {"frequency_cm-1": 409, "symmetry": "B1g", "relative_intensity": null, "raman_active": true, "kinetic_energy": "O 99%"}, {"frequency_cm-1": 410, "symmetry": "B1u (∥ c)", "relative_intensity": 2, "raman_active": false, "kinetic_energy": "O 66%, Li 26%"}, {"frequency_cm-1": 423, "symmetry": "Ag", "relative_intensity": null, "raman_active": true, "kinetic_energy": "O 80%, Mo 18%"}, {"frequency_cm-1": 425, "symmetry": "B1u (∥ c)", "relative_intensity": 1, "raman_active": false, "kinetic_energy": "O 67%, Mo 21%"}, {"frequency_cm-1": 467, "symmetry": "B2u (∥ b)", "relative_intensity": 5, "raman_active": false, "kinetic_energy": "O 58%, As 37%"}, {"frequency_cm-1": 520, "symmetry": "B3g", "relative_intensity": null, "raman_active": true, "kinetic_energy": "O 68%, As 25%"}, {"frequency_cm-1": 597, "symmetry": "B1u (∥ c)", "relative_intensity": 23, "raman_active": false, "kinetic_energy": "O 85%", "motion": "stretches Mo–O"}, {"frequency_cm-1": 609, "symmetry": "Ag", "relative_intensity": null, "raman_active": true, "kinetic_energy": "O 78%, Mo 19%", "motion": "stretches Mo–O"}, {"frequency_cm-1": 619, "symmetry": "B2u (∥ b)", "relative_intensity": 100, "raman_active": false, "kinetic_energy": "O 92%", "motion": "stretches Mo–O"}, {"frequency_cm-1": 644, "symmetry": "B3g", "relative_intensity": null, "raman_active": true, "kinetic_energy": "O 91%", "motion": "stretches Mo–O"}, {"frequency_cm-1": 807, "symmetry": "Ag", "relative_intensity": null, "raman_active": true, "kinetic_energy": "O 86%", "motion": "stretches As–O"}, {"frequency_cm-1": 813, "symmetry": "B3u (∥ a)", "relative_intensity": 78, "raman_active": false, "kinetic_energy": "O 81%, As 19%", "motion": "stretches As–O"}, {"frequency_cm-1": 813, "symmetry": "B2g", "relative_intensity": null, "raman_active": true, "kinetic_energy": "O 81%, As 19%", "motion": "stretches As–O"}, {"frequency_cm-1": 840, "symmetry": "B2u (∥ b)", "relative_intensity": 13, "raman_active": false, "kinetic_energy": "O 88%", "motion": "stretches As–O and Mo–O"}, {"frequency_cm-1": 851, "symmetry": "B3g", "relative_intensity": null, "raman_active": true, "kinetic_energy": "O 86%", "motion": "stretches As–O and Mo–O"}, {"frequency_cm-1": 882, "symmetry": "B1u (∥ c)", "relative_intensity": 37, "raman_active": false, "kinetic_energy": "O 87%", "motion": "stretches As–O"}, {"frequency_cm-1": 917, "symmetry": "B1u (∥ c)", "relative_intensity": 29, "raman_active": false, "kinetic_energy": "O 97%", "motion": "stretches As–O and Mo–O"}, {"frequency_cm-1": 919, "symmetry": "Au", "relative_intensity": null, "raman_active": false, "kinetic_energy": "O 83%, Mo 17%", "motion": "stretches Mo–O"}, {"frequency_cm-1": 925, "symmetry": "Ag", "relative_intensity": null, "raman_active": true, "kinetic_energy": "O 97%", "motion": "stretches As–O"}, {"frequency_cm-1": 929, "symmetry": "B1g", "relative_intensity": null, "raman_active": true, "kinetic_energy": "O 83%, Mo 17%", "motion": "stretches Mo–O"}, {"frequency_cm-1": 956, "symmetry": "B3u (∥ a)", "relative_intensity": 42, "raman_active": false, "kinetic_energy": "O 82%, Mo 17%", "motion": "stretches Mo–O"}, {"frequency_cm-1": 965, "symmetry": "B2g", "relative_intensity": null, "raman_active": true, "kinetic_energy": "O 82%, Mo 17%", "motion": "stretches Mo–O"}, {"frequency_cm-1": 1002, "symmetry": "B2u (∥ b)", "relative_intensity": 28, "raman_active": false, "kinetic_energy": "O 92%", "motion": "stretches Mo–O"}, {"frequency_cm-1": 1005, "symmetry": "B3g", "relative_intensity": null, "raman_active": true, "kinetic_energy": "O 92%", "motion": "stretches Mo–O"}, {"frequency_cm-1": 1031, "symmetry": "Ag", "relative_intensity": null, "raman_active": true, "kinetic_energy": "O 90%", "motion": "stretches Mo–O"}, {"frequency_cm-1": 1038, "symmetry": "B1u (∥ c)", "relative_intensity": 1, "raman_active": false, "kinetic_energy": "O 90%", "motion": "stretches Mo–O"}]}, "ground_state": {"method": "r²SCAN", "program": "dft", "energy_above_hull_meV_per_atom": 19, "magnetic_order": "none"}, "notes_on_the_results": {"notes": ["The Born charges, as means over directions and each element's atoms, are 1.56 for Li, 4.81 for Mo, 4.13 for As and −1.70 for O. A line's dipole needn't follow from the mean Born charges, since their principal values run from 3.57 to 6.20 for Mo and from −4.36 to −0.60 for O.", "The lowest vibration at Γ, at 7 cm⁻¹, is too near zero to tell whether the crystal would distort."]}, "run_times": {"this_property": ["r²SCAN DFPT Γ-point phonons, permittivity and Born charges with their ground state (26 atoms, 24 k-points, further k-points of its own for the field's response): 85 s on 16 vCPUs (Intel Xeon)."]}}